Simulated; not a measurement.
{"formula": "SrYIn4O8", "space_group": "R3m", "property": "plasma frequency and Fermi velocity", "method": {"name": "r²SCAN", "program": "The DFT code and BoltzTraP2 26.3.1", "known_error": "In our tests on 28 metals, its plasma frequencies missed the measured ones by 13% in the median and were mostly too high, most of all in the magnets Fe and FeSn, at 1.7 and 2.6 times the measured."}, "notes": ["BoltzTraP2 interpolated the bands from 111 irreducible k-points. The sums over the Fermi surface are at 300 K, without spin–orbit coupling. The plasma frequency is Drude's, unscreened. All electrons are taken to have one mean free path λ, which isn't calculated. Correlations that make electrons heavier are left out."], "values": {"plasma_frequency_eV": 2.36, "rms_fermi_velocity_1e5_m_per_s": 5.38, "resistivity_times_mean_free_path_1e-16_ohm_m2": 48.9, "lowest_plasma_frequency_eV": 2.15, "highest_plasma_frequency_eV": 2.72, "resistivity_times_mean_free_path_along_best_axis_1e-16_ohm_m2": 38.0, "resistivity_times_mean_free_path_along_worst_axis_1e-16_ohm_m2": 57.1}, "structure": {"cell": {"a": 6.643, "c": 16.597}, "sites": [["Sr", "3a", 0, 0, 0], ["Y", "3a", 0, 0, 0.3729], ["In", "3a", 0, 0, 0.7497], ["In", "9b", 0.1652, 0.8348, 0.2082], ["O", "3a", 0, 0, 0.1433], ["O", "3a", 0, 0, 0.6105], ["O", "9b", 0.155, 0.845, 0.4641], ["O", "9b", 0.189, 0.811, 0.9498]], "relaxed_in": "r²SCAN", "starting_structure": "a calculated one from the Alexandria database"}, "ground_state": {"method": "r²SCAN", "program": "dft", "energy_above_hull_meV_per_atom": 120, "magnetic_order": "none"}, "notes_on_the_results": {"notes": ["The plasma frequency is 2.15 eV in the ab plane and 2.72 along c, with a root mean square of 2.36. On their own k-mesh, these sums have 0.11 states per eV and atom at the Fermi level.", "The resistivity times λ is 57.1 × 10⁻¹⁶ Ω m² in the ab plane and 38.0 along c, with a harmonic mean of 48.9.", "The remaining notes are on the crystal's structure and ground state.", "The ground state's Fermi level lies about 2.0 eV above a gap of about 1.3 eV, with 1 electron between them for every 14 atoms, and about 0.5 eV below a gap of about 0.6 eV, with 1 hole between them for every 14 atoms."]}, "run_times": {"this_property": ["r²SCAN single point with band energies (14 atoms, 6×6×6 k-mesh, bands at 44 k-points): 22 s on 4 vCPUs (AMD EPYC).", "r²SCAN single point with band energies, 2 runs (14 atoms, 6×6×6 k-mesh): 11 s (bands at 111 k-points) and 26 s (bands at 320 k-points) on 16 vCPUs (AMD EPYC).", "BoltzTraP2, band interpolation and Boltzmann transport, 2 runs (14 atoms, 1 band): 2 s (44 irreducible k-points) and 2 s (111 irreducible k-points) on 4 vCPUs (Intel Xeon).", "Together these used 12 vCPU-minutes."]}}